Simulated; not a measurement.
{"formula": "Co3(SeO3)3·H2O", "space_group": "P-1", "property": "magnetic ground state among collinear orders", "method": {"name": "r²SCAN+U (U = 2.3 eV on Co)", "program": "dft", "known_error": "On oxides and halides with a U in our tests, it told rightly whether a magnet has a net moment or is an antiferromagnet in 158 of 184, missed measured ordered moments by 0.3 μB on average, and gave an order to 10 of 11 that really have none. Its competing phases and elements may have used any of our builds. Put on one zero, their energies agreed within 0.13 meV per atom in nine of ten, but about one magnetic run in fifty ended in another state."}, "notes": ["The moments are spins alone, and a site's is that within a sphere whose radius is about 0.4 of its atom's shortest bond.", "A label such as Co1 counts that element's sites, in the structure's order.", "In our tests on oxides, the gap in r²SCAN with a U missed measured ones by 0.5 eV on average, and was about as often too wide as too narrow."], "caution": "Some of these results are doubtful; see the notes after them.", "structure": {"cell": {"a": 8.121, "b": 8.27, "c": 8.54, "alpha": 69.28, "beta": 62.95, "gamma": 67.54}, "sites": [["Co", "1a", 0, 0, 0], ["Co", "1h", 0.5, 0.5, 0.5], ["Co", "2i", 0.1538, 0.5368, 0.2978], ["Co", "2i", 0.2168, 0.3559, 0.8896], ["H", "2i", 0.4455, 0.3084, 0.0999], ["H", "2i", 0.4612, 0.6238, 0.814], ["Se", "2i", 0.0675, 0.7324, 0.7375], ["Se", "2i", 0.2966, 0.1694, 0.5629], ["Se", "2i", 0.3248, 0.8283, 0.2007], ["O", "2i", 0.0354, 0.4457, 0.1735], ["O", "2i", 0.0463, 0.195, 0.065], ["O", "2i", 0.0976, 0.3269, 0.5269], ["O", "2i", 0.1968, 0.7861, 0.1138], ["O", "2i", 0.2091, 0.0203, 0.7475], ["O", "2i", 0.2884, 0.6027, 0.7427], ["O", "2i", 0.3102, 0.6395, 0.3731], ["O", "2i", 0.3661, 0.2886, 0.6425], ["O", "2i", 0.4181, 0.3721, 0.1913], ["O", "2i", 0.4487, 0.2259, 0.9538]], "relaxed_in": "r²SCAN+U (U = 2.3 eV on Co)", "starting_structure": "a measured one from the Crystallography Open Database"}, "values": {"magnetic_order": "antiferromagnetic", "kind_of_order_is_decided_in_this_method": true, "net_moment_μB_per_formula_unit": 0.0, "site_moments_μB": {"Co1": [2.62, -2.62], "Co2": [2.61, -2.61], "Co3": [2.61, -2.61], "Co4": [2.56, -2.56], "O6": [0.04, -0.04], "O8": [0.05, -0.05], "O10": [0.03, -0.03]}, "list_of_orders": [{"order": "the ground state's order (spins opposed in none of the Co2–Co4 pairs at 3.18 Å, all of the Co3–Co3 pairs at 3.22 Å, all of the Co4–Co4 pairs at 3.52 Å and all of the Co1–Co4 pairs at 3.63 Å)", "energy_meV_per_magnetic_atom": -9.1}, {"order": "spins opposed in none of the Co2–Co4 pairs at 3.18 Å, none of the Co3–Co3 pairs at 3.22 Å, all of the Co4–Co4 pairs at 3.52 Å and all of the Co1–Co4 pairs at 3.63 Å", "energy_meV_per_magnetic_atom": -8.4}, {"order": "spins opposed in none of the Co2–Co4 pairs at 3.18 Å, all of the Co3–Co3 pairs at 3.22 Å, all of the Co4–Co4 pairs at 3.52 Å and none of the Co1–Co4 pairs at 3.63 Å", "energy_meV_per_magnetic_atom": -8.2}, {"order": "spins opposed in all of the Co2–Co4 pairs at 3.18 Å, all of the Co3–Co3 pairs at 3.22 Å, all of the Co4–Co4 pairs at 3.52 Å and all of the Co1–Co4 pairs at 3.63 Å", "energy_meV_per_magnetic_atom": -6.8}, {"order": "parallel spins", "energy_meV_per_magnetic_atom": 0}]}, "measured": ["The measured magnetic order is antiferromagnetic, at 2 K, by neutron diffraction, on a powder (Taddei et al., arXiv:1910.08175, 2019).", "A real order can be non-collinear, or repeat over a longer distance than any of the few arrangements that are calculated."], "ground_state": {"method": "r²SCAN+U", "program": "dft", "energy_above_hull_meV_per_atom": 0}, "notes_on_the_results": {"notes": ["By their coarse meshes of k-points, the list's energies can be several meV off.", "Spins are parallel out to 3.18 Å, and opposed in all of the Co3–Co3 pairs at 3.22 Å and in all of the Co4–Co4 pairs at 3.52 Å.", "This is the lowest state found from 45 collinear starts. The list's distances and energies, per Co, are from rougher runs with fewer k-points, on the structure relaxed from parallel spins. With the full k-points, and relaxed only where that promised a gain, this state lies 9.1 meV per Co below parallel spins. Relaxing this order promised next to no gain, so its structure is the one to which the parallel start relaxed. The list leaves out further states, from −7.5 up.", "The electrons with a U may settle in several states, and this is the lowest that a search found in this cell."]}}